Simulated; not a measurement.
{"material": "Cu(001) on TiB(210) (FeB structure)", "family": "metal films on borides", "design": {"metal": "Cu(001)", "substrate": "TiB(210)"}, "interface": "Cu(001) on TiB(210) (FeB structure)", "metal_structure": "fcc", "model": "A clean film on a clean face, at 0 K. It is strained to a common cell with at least six of its atoms to a layer, and never to a smaller one or a multiple of that, even where the two lattices match, so it usually meets the face at many different sites. The work of adhesion is the work to part them, or twice the metal's surface energy if that is less. The contact angle follows from it by the Young–Dupré equation.", "method": "r²SCAN+rVV10 with PAW at 450 eV, in the DFT code. The learned potential PET-MAD searched for the face's reconstruction and the film's placing, and DFT relaxed the lowest that it found, with the ceramic's lower half held and the film's outer layers rigid. There is no dipole correction. Each material's crystal and surface energy, and an insulator's band edges, were calculated once beforehand, and aren't among this design's timed runs.", "check_against_measurements": {"summary": "The work of adhesion was compared with published wetting, mostly read at second hand (Samsonov 1973, Passerone 2006 and 2007, and others). Nearly all is of liquid drops, whose works were divided by 0.78, the median ratio of the liquids' measured tensions to the calculated surface energies. On 18 pairs, changes were 1.21 J/m² off, against 1.36 for predicting none. All 18 were calculated to wet fully, though 13 were measured at over 90°, perhaps on oxidised faces. Each value is then twice the metal's surface energy, whatever the substrate. With one disputed pair, Cu on TiB₂, the method is no better than predicting no change. The height is unchecked. Those pairs are all on TiB₂, ZrB₂ and HfB₂, so the other borides are unchecked, as are films of Sb, Bi and compounds.", "properties": {"work of adhesion": {"bar": "missed, with an error in a change of 1.21 J/m² where at most 0.45 was allowed, and 55% of signs right where 80% were needed", "least_change_taken_as_resolved": "1.3 J/m²"}}}, "work_of_adhesion_J_per_m2": 3.78, "work_to_part_J_per_m2": 3.78, "work_to_part_before_sides_relax_J_per_m2": 4.3, "work_to_part_by_PET_MAD_J_per_m2": 3.22, "given_back_as_sides_relax_J_per_m2": {"film": 0.43, "ceramic": 0.08}, "contact_angle_degrees": 29, "metal_surface_energy_J_per_m2": 2.02, "ceramic_surface_energy_mean_of_both_faces_J_per_m2": 3.15, "first_layer_above_highest_ceramic_atom_angstrom": 1.61, "first_layer_to_nearest_ceramic_atom": {"Cu–B": {"least_angstrom": 2.1, "mean_angstrom": 2.25, "film_atoms": 13, "film_atoms_near_the_least": 12, "near_means_within_angstrom": 0.35}, "Cu–Ti": {"least_angstrom": 2.47, "mean_angstrom": 2.59, "film_atoms": 13, "film_atoms_near_the_least": 13, "near_means_within_angstrom": 0.35}}, "in_the_top_angstrom_of_a_cell_of_the_bare_face": "4 B and 4 Ti", "area_angstrom2": 78.4, "film_principal_strains": [0.0024, -0.0513], "angle_as_laid_between_film_shortest_in_plane_bond_and_face_shortest_repeat_degrees": 32.3, "k_mesh": [3, 3, 1], "crystals": ["TiB is indexed in Pnma, with a = 6.091 Å, b = 3.044 Å, c = 4.550 Å, as DFT relaxed it. It started from the Crystallography Open Database's entry 9008946, which PET-MAD relaxed first."], "structure_relaxed_by_PET_MAD": {"cell_angstrom": [[-8.612, 0.0, 0.0], [0.0, -9.1, 0.0], [0.0, 0.0, 25.449]], "elements": ["B", "B", "B", "B", "Ti", "Ti", "Ti", "Ti", "Ti", "Ti", "Ti", "Ti", "B", "B", "B", "B", "B", "B", "B", "B", "Ti", "Ti", "Ti", "Ti", "Ti", "Ti", "Ti", "Ti", "B", "B", "B", "B", "B", "B", "B", "B", "Ti", "Ti", "Ti", "Ti", "Ti", "Ti", "Ti", "Ti", "B", "B", "B", "B", "B", "B", "B", "B", "Ti", "Ti", "Ti", "Ti", "Ti", "Ti", "Ti", "Ti", "B", "B", "B", "B", "Cu", "Cu", "Cu", "Cu", "Cu", "Cu", "Cu", "Cu", "Cu", "Cu", "Cu", "Cu", "Cu", "Cu", "Cu", "Cu", "Cu", "Cu", "Cu", "Cu", "Cu", "Cu", "Cu", "Cu", "Cu", "Cu", "Cu", "Cu", "Cu", "Cu", "Cu", "Cu", "Cu", "Cu", "Cu", "Cu", "Cu", "Cu", "Cu", "Cu", "Cu", "Cu", "Cu", "Cu", "Cu", "Cu", "Cu", "Cu", "Cu", "Cu", "Cu", "Cu"], "positions_angstrom": [[-2.519, -2.766, 5.5], [-2.519, -7.316, 5.5], [-6.825, -4.058, 5.5], [-6.825, -8.608, 5.5], [-4.529, -3.98, 5.612], [-4.529, -8.53, 5.612], [-0.222, -2.845, 5.612], [-0.222, -7.394, 5.612], [-1.956, -0.565, 6.034], [-1.956, -5.115, 6.034], [-6.262, -1.71, 6.034], [-6.262, -6.26, 6.034], [-3.867, -1.845, 6.2], [-3.867, -6.395, 6.2], [-8.173, -0.43, 6.2], [-8.173, -4.98, 6.2], [-4.717, -2.724, 7.527], [-4.717, -7.274, 7.527], [-0.411, -4.101, 7.527], [-0.411, -8.651, 7.527], [-6.681, -3.989, 7.739], [-6.681, -8.539, 7.739], [-2.375, -2.836, 7.739], [-2.375, -7.386, 7.739], [-4.078, -0.557, 8.168], [-4.078, -5.107, 8.168], [-8.384, -1.718, 8.168], [-8.384, -6.268, 8.168], [-1.742, -0.454, 8.35], [-1.742, -5.004, 8.35], [-6.048, -1.82, 8.35], [-6.048, -6.37, 8.35], [-6.853, -2.731, 9.709], [-6.86, -7.287, 9.712], [-2.547, -4.088, 9.696], [-2.548, -8.642, 9.694], [-0.212, -3.985, 9.892], [-0.216, -8.54, 9.901], [-4.523, -2.838, 9.887], [-4.527, -7.397, 9.869], [-6.23, -0.57, 10.35], [-6.233, -5.128, 10.35], [-1.919, -1.701, 10.341], [-1.925, -6.255, 10.325], [-3.877, -0.461, 10.51], [-3.881, -5.009, 10.495], [-8.182, -1.808, 10.531], [-8.182, -6.368, 10.526], [-4.708, -4.136, 11.832], [-4.708, -8.665, 11.836], [-0.394, -2.709, 11.86], [-0.421, -7.249, 11.846], [-2.357, -4.006, 12.02], [-2.355, -8.52, 12.017], [-6.634, -2.818, 12.043], [-6.689, -7.392, 12.077], [-8.411, -0.549, 12.446], [-8.374, -5.043, 12.392], [-4.042, -1.738, 12.391], [-4.086, -6.33, 12.318], [-1.75, -1.814, 12.623], [-1.733, -6.292, 12.613], [-6.013, -0.501, 12.657], [-6.038, -5.068, 12.666], [-6.988, -8.789, 14.402], [-8.879, -11.759, 14.071], [-6.741, -3.8, 14.47], [-7.831, -5.878, 14.684], [-9.194, -7.642, 14.011], [-10.58, -9.668, 14.322], [-11.432, -11.867, 14.427], [-10.066, -4.854, 14.349], [-11.464, -6.751, 14.457], [-13.002, -8.626, 14.01], [-5.502, -10.798, 14.439], [-13.068, -4.316, 13.974], [-5.593, -6.504, 14.378], [-5.582, -8.952, 16.334], [-7.065, -11.067, 16.252], [-4.936, -3.254, 16.259], [-6.216, -5.332, 16.415], [-7.533, -7.5, 16.375], [-8.856, -9.506, 16.076], [-10.157, -11.613, 16.363], [-8.372, -4.069, 16.265], [-9.641, -6.216, 16.33], [-10.934, -8.269, 16.3], [-12.234, -10.301, 16.198], [-11.611, -4.69, 16.236], [-12.906, -6.842, 16.362], [-7.264, -9.258, 18.168], [-8.589, -11.358, 18.168], [-6.601, -3.659, 18.168], [-7.926, -5.759, 18.168], [-9.251, -7.858, 18.168], [-10.576, -9.958, 18.168], [-11.901, -12.058, 18.168], [-9.914, -4.359, 18.168], [-11.239, -6.459, 18.168], [-12.564, -8.558, 18.168], [-5.276, -10.658, 18.168], [-13.226, -5.059, 18.168], [-5.939, -7.159, 18.168], [-5.608, -8.908, 19.949], [-6.932, -11.008, 19.949], [-4.945, -3.309, 19.949], [-6.27, -5.409, 19.949], [-7.595, -7.508, 19.949], [-8.92, -9.608, 19.949], [-10.245, -11.708, 19.949], [-8.257, -4.009, 19.949], [-9.582, -6.109, 19.949], [-10.907, -8.208, 19.949], [-12.232, -10.308, 19.949], [-11.57, -4.709, 19.949], [-12.895, -6.809, 19.949]]}, "structure_relaxed_by_DFT": {"cell_angstrom": [[-8.612, 0.0, 0.0], [0.0, -9.1, 0.0], [0.0, 0.0, 25.449]], "elements": ["B", "B", "B", "B", "Ti", "Ti", "Ti", "Ti", "Ti", "Ti", "Ti", "Ti", "B", "B", "B", "B", "B", "B", "B", "B", "Ti", "Ti", "Ti", "Ti", "Ti", "Ti", "Ti", "Ti", "B", "B", "B", "B", "B", "B", "B", "B", "Ti", "Ti", "Ti", "Ti", "Ti", "Ti", "Ti", "Ti", "B", "B", "B", "B", "B", "B", "B", "B", "Ti", "Ti", "Ti", "Ti", "Ti", "Ti", "Ti", "Ti", "B", "B", "B", "B", "Cu", "Cu", "Cu", "Cu", "Cu", "Cu", "Cu", "Cu", "Cu", "Cu", "Cu", "Cu", "Cu", "Cu", "Cu", "Cu", "Cu", "Cu", "Cu", "Cu", "Cu", "Cu", "Cu", "Cu", "Cu", "Cu", "Cu", "Cu", "Cu", "Cu", "Cu", "Cu", "Cu", "Cu", "Cu", "Cu", "Cu", "Cu", "Cu", "Cu", "Cu", "Cu", "Cu", "Cu", "Cu", "Cu", "Cu", "Cu", "Cu", "Cu", "Cu", "Cu"], "positions_angstrom": [[-2.519, -2.766, 5.5], [-2.519, -7.316, 5.5], [-6.825, -4.058, 5.5], [-6.825, -8.608, 5.5], [-4.529, -3.98, 5.612], [-4.529, -8.53, 5.612], [-0.222, -2.845, 5.612], [-0.222, -7.394, 5.612], [-1.956, -0.565, 6.034], [-1.956, -5.115, 6.034], [-6.262, -1.71, 6.034], [-6.262, -6.26, 6.034], [-3.867, -1.845, 6.2], [-3.867, -6.395, 6.2], [-8.173, -0.43, 6.2], [-8.173, -4.98, 6.2], [-4.717, -2.724, 7.527], [-4.717, -7.274, 7.527], [-0.411, -4.101, 7.527], [-0.411, -8.651, 7.527], [-6.681, -3.989, 7.739], [-6.681, -8.539, 7.739], [-2.375, -2.836, 7.739], [-2.375, -7.386, 7.739], [-4.078, -0.557, 8.168], [-4.078, -5.107, 8.168], [-8.384, -1.718, 8.168], [-8.384, -6.268, 8.168], [-1.742, -0.454, 8.35], [-1.742, -5.004, 8.35], [-6.048, -1.82, 8.35], [-6.048, -6.37, 8.35], [-6.87, -2.725, 9.698], [-6.875, -7.281, 9.699], [-2.565, -4.095, 9.686], [-2.564, -8.653, 9.683], [-0.242, -3.98, 9.893], [-0.246, -8.535, 9.901], [-4.556, -2.851, 9.892], [-4.553, -7.404, 9.871], [-6.252, -0.566, 10.367], [-6.252, -5.121, 10.365], [-1.938, -1.71, 10.356], [-1.947, -6.26, 10.341], [-3.893, -0.456, 10.501], [-3.901, -5.004, 10.491], [-8.202, -1.818, 10.518], [-8.2, -6.377, 10.519], [-4.725, -4.14, 11.831], [-4.722, -8.668, 11.818], [-0.412, -2.712, 11.843], [-0.442, -7.25, 11.825], [-2.377, -4.005, 11.991], [-2.366, -8.514, 11.998], [-6.654, -2.824, 12.019], [-6.699, -7.394, 12.047], [-8.411, -0.555, 12.429], [-8.382, -5.038, 12.379], [-4.055, -1.739, 12.38], [-4.081, -6.337, 12.314], [-1.772, -1.823, 12.625], [-1.744, -6.288, 12.615], [-6.035, -0.502, 12.644], [-6.055, -5.077, 12.672], [-6.995, -8.784, 14.367], [-8.866, -11.784, 14.033], [-6.704, -3.82, 14.421], [-7.865, -5.853, 14.655], [-9.18, -7.646, 13.982], [-10.575, -9.657, 14.295], [-11.45, -11.854, 14.388], [-10.109, -4.836, 14.319], [-11.456, -6.782, 14.428], [-13.002, -8.64, 13.978], [-5.533, -10.797, 14.409], [-13.02, -4.39, 13.981], [-5.646, -6.544, 14.35], [-5.589, -8.946, 16.285], [-7.074, -11.07, 16.212], [-4.938, -3.247, 16.211], [-6.216, -5.33, 16.364], [-7.548, -7.49, 16.318], [-8.862, -9.509, 16.053], [-10.16, -11.623, 16.31], [-8.361, -4.068, 16.223], [-9.645, -6.208, 16.286], [-10.93, -8.265, 16.268], [-12.237, -10.294, 16.149], [-11.625, -4.696, 16.202], [-12.911, -6.841, 16.31], [-7.269, -9.259, 18.106], [-8.594, -11.359, 18.106], [-6.606, -3.659, 18.106], [-7.931, -5.759, 18.106], [-9.256, -7.859, 18.106], [-10.581, -9.959, 18.106], [-11.906, -12.059, 18.106], [-9.919, -4.359, 18.106], [-11.244, -6.459, 18.106], [-12.569, -8.559, 18.106], [-5.281, -10.659, 18.106], [-13.231, -5.059, 18.106], [-5.944, -7.159, 18.106], [-5.613, -8.909, 19.886], [-6.938, -11.009, 19.886], [-4.95, -3.309, 19.886], [-6.275, -5.409, 19.886], [-7.6, -7.509, 19.886], [-8.925, -9.609, 19.886], [-10.25, -11.709, 19.886], [-8.262, -4.009, 19.886], [-9.588, -6.109, 19.886], [-10.912, -8.209, 19.886], [-12.237, -10.309, 19.886], [-11.575, -4.709, 19.886], [-12.9, -6.809, 19.886]]}, "run_times": ["search of a film's placings with PET-MAD (116 atoms): 82 s on 16 vCPUs (AMD EPYC).", "r²SCAN+rVV10 relaxation of a slab, 5 runs (52 to 116 atoms): 51 to 601 s each on 16 vCPUs (AMD EPYC, Intel Xeon)."]}